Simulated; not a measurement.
{"formula": "Ca3Np2PuN6", "space_group": "C2/m", "property": "Bader charges", "method": {"name": "r²SCAN, with Bader's analysis of the density", "program": "our DFT code", "known_error": "In our tests on over 100 crystals, our DFT code's and VASP's mean charges of an element differed by 0.01 e in the median, and by about 0.3 e at most, in perchlorates, where our DFT code's match a calculation with all the electrons."}, "notes": ["A Bader charge is not an oxidation state: in a salt it's usually smaller, and in an alloy it also counts how the atoms share the space.", "Our own script averages the atoms' charges, and gives any maximum of the density on a bond between two like atoms of a non-metal or metalloid to those atoms.", "Electrons between the atoms, as in an electride, count as an atom's unless the density has a maximum there.", "The values leave out spin–orbit coupling.", "The remaining notes are on the crystal's structure and ground state.", "A partly filled 5f shell has several states in r²SCAN, and a calculation can end in one that is up to 0.1 eV per atom above the lowest, with another gap and another ranking of the magnetic orders. In our tests, r²SCAN's volumes for metals with moments on uranium, plutonium or americium ran from 6% too small to 15% too large.", "The ground state's moments on neptunium and plutonium are the spins alone, without the orbital moments that spin–orbit coupling brings. The real moments on neptunium and plutonium, and their order, may be quite different, and in many such metals they vanish.", "DFT can miss strong correlation in the 5f bands of neptunium and plutonium, so the real states at the Fermi level may be quite different.", "r²SCAN can give a metal moments that are too large, or that the real one lacks, and can choose the wrong order."], "structure": {"cell": {"a": 15.216, "b": 3.498, "c": 7.006, "beta": 103.14}, "sites": [["Ca", "2a", 0, 0, 0], ["Ca", "4i", 0.3335, 0, 0.6665], ["Np", "4i", 0.3336, 0, 0.1668], ["Pu", "2c", 0, 0, 0.5], ["N", "4i", 0.1613, 0, 0.6034], ["N", "4i", 0.1743, 0, 0.0663], ["N", "4i", 0.4904, 0, 0.2605]], "relaxed_in": "r²SCAN", "starting_structure": "a calculated one from the Alexandria database"}, "values": {"mean_charges_e": {"Ca": 1.45, "Np": 2.05, "Pu": 1.92, "N": -1.73}, "mean_basin_volumes_Å3": {"Ca": 12.4, "Np": 17.0, "Pu": 17.2, "N": 15.5}}, "ground_state": {"method": "r²SCAN", "program": "our DFT code", "energy_above_hull_meV_per_atom": 0, "magnetic_order": "ferromagnetic"}, "notes_on_the_results": {"notes": ["The remaining notes are on the crystal's structure and ground state.", "Spin–orbit coupling takes the ground state's density of states at the Fermi level from 0.31 to 0.42 per eV per atom."]}, "run_times": {"this_property": ["Our DFT code, r²SCAN single point with Bader charges (12 atoms, 640 k-points, spin-polarised): 2.7 min on 16 vCPUs (Intel Xeon)."]}}